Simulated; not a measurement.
{"formula": "C8H12N2O3", "space_group": "P-1", "property": "orbital make-up of the electronic states", "method": {"name": "r²SCAN+rVV10, with Löwdin's projections of the states", "program": "our DFT code", "known_error": "In our tests on 61 crystals, our DFT code and VASP agreed within 0.05 eV on a centre and 1 point on a share nine times in ten, but another choice of orbitals often changes a share by 10 to 60% of itself, and typically moves a centre by 0.1 eV, or by 0.3 for an early metal's d and 0.7 for a metal's p."}, "notes": ["Our DFT code projects the states on free atoms' orbitals, made orthogonal by Löwdin's method, and our own script averages over energy, so counts and shares are approximate.", "A shell's centre is the mean energy of the middle 80% of its filled states, over all its element's atoms, and its marks are the means around their 10% and 90% points. Its count includes its share of the bonds, so a formally empty shell has one too.", "Energies are from the valence-band top, and states are counted down to −12 eV. A shell may have gaps between its marks, so its centre is a mean and needn't be a level. Weight in a distant band can pull a mark far out, and the centre too.", "The shares of the highest filled and the lowest empty state are means over any states that are degenerate with them. Those within 0.3 eV can differ, since a flatter band nearby can outweigh that state.", "The rest of the states lies in shells that aren't named, such as most elements' outer s, or in no orbital, as between the atoms.", "The remaining notes are on the crystal's structure and ground state.", "In a crystal of molecules, the gap in r²SCAN+rVV10 was typically 35 to 45% narrower than by G₀W₀ in our tests."], "caution": "Some of these results are doubtful; see the notes after them.", "values": {"filled_shells": {"C 2p": {"electrons_per_atom": 2.7, "centre_eV": -5.12, "lower_mark_eV": -8.9, "upper_mark_eV": -1.7}, "H 1s": {"electrons_per_atom": 0.6, "centre_eV": -5.67, "lower_mark_eV": -9.4, "upper_mark_eV": -3.6}, "O 2p": {"electrons_per_atom": 4.8, "centre_eV": -3.27, "lower_mark_eV": -7.4, "upper_mark_eV": -0.8}, "N 2p": {"electrons_per_atom": 3.1, "centre_eV": -6.51, "lower_mark_eV": -10.4, "upper_mark_eV": -1.5}}, "shares_within_0.3_eV_of_the_valence_band_top_percent": {"O 2p": 52, "C 2p": 28, "N 2p": 18, "H 1s": 1, "the rest": 1}, "shares_within_0.3_eV_of_the_conduction_band_bottom_percent": {"C 2p": 61, "N 2p": 19, "O 2p": 13, "H 1s": 3, "the rest": 4}, "shares_of_the_highest_filled_state_percent": {"O 2p": 54, "C 2p": 25, "N 2p": 19, "H 1s": 1, "the rest": 1}, "shares_of_the_lowest_empty_state_percent": {"C 2p": 62, "N 2p": 15, "O 2p": 15, "H 1s": 3, "the rest": 5}}, "structure": {"cell": {"a": 6.789, "b": 7.317, "c": 9.079, "alpha": 97.39, "beta": 93.5, "gamma": 109.06}, "sites": [["C", "2i", 0.1579, 0.2666, 0.0463], ["C", "2i", 0.1972, 0.4411, 0.1414], ["C", "2i", 0.1909, 0.2679, 0.8972], ["C", "2i", 0.2832, 0.8506, 0.3081], ["C", "2i", 0.2723, 0.6164, 0.0858], ["C", "2i", 0.2616, 0.4431, 0.8421], ["C", "2i", 0.3242, 0.0633, 0.3576], ["C", "2i", 0.2928, 0.4536, 0.6827], ["H", "2i", 0.101, 0.1304, 0.0903], ["H", "2i", 0.1633, 0.8192, 0.5703], ["H", "2i", 0.1705, 0.4447, 0.2574], ["H", "2i", 0.1633, 0.1344, 0.8193], ["H", "2i", 0.1726, 0.087, 0.3552], ["H", "2i", 0.2142, 0.8311, 0.7416], ["H", "2i", 0.1992, 0.5312, 0.6336], ["H", "2i", 0.2449, 0.3053, 0.6214], ["H", "2i", 0.3965, 0.1038, 0.4728], ["H", "2i", 0.3797, 0.91, 0.1017], ["H", "2i", 0.4226, 0.1539, 0.2861], ["H", "2i", 0.4567, 0.5304, 0.6697], ["O", "2i", 0.1352, 0.8735, 0.6675], ["O", "2i", 0.2151, 0.7263, 0.3885], ["O", "2i", 0.3705, 0.7833, 0.8888], ["N", "2i", 0.3029, 0.615, 0.9373], ["N", "2i", 0.3213, 0.8022, 0.1642]], "relaxed_in": "r²SCAN+rVV10", "starting_structure": "a measured one from the Crystallography Open Database"}, "ground_state": {"method": "r²SCAN+rVV10", "program": "our DFT code", "energy_above_hull_meV_per_atom": 200, "magnetic_order": "none"}, "notes_on_the_results": {"notes": ["What a shell has below the lowest energy that is counted, as in the 2s bands of N, O and F, is left out, so its count can be short. That limit may run through a band here, so the marks and centres of N 2p may depend on it.", "The remaining notes are on the crystal's structure and ground state.", "Its volume ends 9% smaller and its cell's b ends 7% shorter than in the measured structure from which it began. The calculation leaves out thermal and zero-point expansion."]}, "run_times": {"this_property": ["Our DFT code, r²SCAN+rVV10 single point with density of states (50 atoms, 48 k-points, 504-point k-mesh for the density of states): 2.2 min on 16 vCPUs (Intel Xeon)."]}}